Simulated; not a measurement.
{"material": "amorphous SiO₂/largely crystalline HfO₂ with an oxide layer of 50% Be and 50% La, at 3.6×10¹⁴ cations/cm²", "family": "thinner and thicker dipole layers between amorphous silica and largely crystalline hafnia", "design": {"dopant": "La", "codopant": "Be", "share": 50, "cations": 4}, "added_cations_1e14_per_cm2": {"Be": 1.81, "La": 1.81}, "method": "Learned potentials made this structure. NEP89 quenched the two films, and PET-MAD relaxed them, and then, with every mass set to 25 u, melted the middle of the stack at 5000 K, held it at 3200 K for 4.5 ps, cooled it to 1400 K in 9 ps and then to 100 K, and relaxed it. r²SCAN at 500 eV (PAW, Γ point, dipole correction) then relaxed it for up to 12 steps, towards 0.12 eV/Å. Atoms tagged 0 stayed where the potentials put them, and those tagged 2 moved as one body. The undoped stacks' and crystalline oxides' values were calculated beforehand in the DFT code, with the same PAW files. A threshold shift is the vacuum step of a blank, which is the same stack with a layer of HfO₂, less this stack's. The blank's layer has as many cations as this one. What HSE06 adds to the blank is taken from a blank with eight. No cell was tested for whether bonds still join the silica to the hafnia.", "check_against_measurements": "At this dose the method failed its check. With La, Al and Y, mean shifts from the blank were 0.165 V off, where predicting no shift gives 0.166, though the three came out in the measured order. From the stack with no layer, which wasn't the check's zero, they were 0.05 V off. The measured values were interpolated or scaled from other doses, and the other elements and quantities are unchecked at this one. No measured shift was compared for Be. Measured with La alone, in other stacks: −55 mV for each 10¹⁴/cm² (Suarez-Segovia et al., IEEE Electron Device Letters), and −0.35 V from a cap of unknown dose (Sato et al., VLSI Symposium 2008).", "limits": "There is no silicon channel, gate metal or fixed charge, and the layer was put at the interface by hand. The potentials have no explicit long-range electrostatics. PET-MAD's energies favour large dipoles more than r²SCAN's do, so it probably exaggerates differences between layers. The slab's free faces can set its gap. The melt's height is fixed by an assumed volume for each oxide, which the added thickness mostly repeats.", "note": "This is one small glass. Its step scatters from glass to glass by 0.6 to 1.2 V, depending on the layer, so only the mean of many is a prediction. A state's shares are as the DFT code divides it among the atoms, and another division would give other shares.", "zero_of_the_shifts": "The blank only adds HfO₂ to HfO₂, which should shift nothing, yet its vacuum step lies 0.21 ± 0.05 V from that of the stack with no layer, for an unknown cause. So the zero of these shifts is unsure by about that much, and those from the blank were mostly more negative than the measured ones.", "threshold_shift_of_all_cells_V": {"mean": -0.301, "standard_error": 0.077, "cells": 127, "mean_from_the_stack_with_no_layer": -0.089}, "r2SCAN": {"vacuum_step_hafnia_less_silica_eV": -1.935, "slab_gap_eV": 3.565, "highest_filled_state_shares": {"O": 0.95, "Si": 0.02, "Hf": 0.01, "Be": 0.01, "La": 0.01}, "lowest_empty_state_shares": {"O": 0.44, "Si": 0.0, "Hf": 0.56, "Be": 0.0, "La": 0.0}, "threshold_shift_V": 1.421, "largest_force_left_eV_per_angstrom": 0.068, "dopants": {"Be": {"effective_coordination_number": 2.97, "oxygen_bond_angstrom": 1.549, "share_of_its_oxygens_on_Si": 0.83, "share_of_its_oxygens_on_Hf": 0.5}, "La": {"effective_coordination_number": 5.56, "oxygen_bond_angstrom": 2.466, "share_of_its_oxygens_on_Si": 0.64, "share_of_its_oxygens_on_Hf": 0.55}}, "Si_O_Si_bridges": 41, "oxygens_on_one_Si": 14, "O_O_bonds": 0}, "structure_from_the_learned_potentials": {"cell_angstrom": [10.5, 10.5, 27.0], "elements": "O O O Si O O Si O O Si Si Si O O Si Si O Si O Si O Si Si Si O O Si O Si O O O Si Si O O Si O O Si O O Si O O O O O O O O O O Si O Si Si O O Si O O O O O O O O Si O O O O Hf Hf O O O O O O O O Hf Hf O O Hf O O O Hf O O O O Hf Hf O O O O Hf O Hf O O O Hf O Hf Hf O O O O O Hf Hf Hf O O O Hf Hf O O Hf O Hf O O O Hf O Hf O O O O Hf O Hf O O O O Be Be La O La O", "tags": "011011110011110001000010000011011101011110111101000011001110011110001010212112212221211212111111112222111222212212111221122122111222221121122211111111111", "positions_angstrom": [[9.99, 1.163, 5.242], [6.838, 0.889, 10.807], [5.26, 9.392, 10.665], [6.334, 0.602, 7.032], [10.388, 8.38, 9.211], [0.27, 5.27, 9.404], [9.92, 4.34, 10.482], [1.991, 0.1, 11.812], [8.33, 4.993, 7.734], [7.31, 4.896, 8.998], [0.013, 1.638, 9.134], [4.268, 8.522, 9.725], [10.176, 9.012, 11.968], [10.462, 2.819, 10.237], [10.016, 8.405, 7.622], [2.273, 7.023, 6.852], [2.165, 5.665, 5.954], [7.633, 7.422, 10.676], [5.89, 4.426, 8.318], [10.462, 2.546, 6.031], [2.137, 4.033, 8.023], [7.879, 7.685, 5.808], [5.533, 3.36, 14.57], [8.198, 4.75, 6.118], [9.816, 9.944, 7.122], [5.176, 10.099, 6.48], [4.969, 8.501, 6.702], [7.59, 0.715, 6.013], [8.387, 3.431, 14.253], [6.997, 6.394, 9.598], [8.616, 7.689, 7.246], [4.158, 4.026, 13.962], [2.766, 6.439, 11.384], [10.442, 7.962, 10.778], [2.608, 6.528, 8.377], [8.288, 4.232, 10.138], [9.007, 10.452, 5.797], [5.668, 6.066, 14.072], [6.855, 3.203, 13.672], [7.776, 0.022, 9.786], [8.539, 5.066, 14.343], [3.49, 7.952, 6.257], [6.241, 7.503, 13.526], [7.87, 8.95, 10.184], [9.249, 0.684, 9.603], [5.114, 0.627, 12.751], [8.546, 9.016, 5.045], [10.361, 4.618, 12.021], [6.987, 0.029, 8.397], [0.841, 7.789, 6.901], [8.214, 6.169, 5.275], [1.482, 3.083, 5.67], [3.956, 7.234, 10.631], [5.294, 0.436, 11.168], [6.249, 7.796, 5.964], [5.566, 3.624, 6.919], [1.885, 5.21, 9.094], [6.718, 7.369, 11.99], [1.448, 0.944, 9.34], [2.477, 4.132, 6.438], [10.492, 2.224, 7.614], [9.165, 6.907, 11.029], [4.013, 1.123, 10.404], [2.919, 9.4, 9.538], [7.616, 7.692, 14.39], [5.664, 2.043, 7.232], [4.088, 3.887, 6.291], [4.992, 8.235, 8.291], [2.563, 0.3, 10.332], [6.736, 4.058, 5.871], [2.612, 5.05, 10.523], [9.41, 3.754, 5.688], [3.499, 0.343, 19.941], [3.158, 0.407, 17.604], [2.086, 5.6, 20.426], [1.566, 2.6, 13.266], [6.963, 9.026, 18.392], [8.707, 2.102, 21.906], [8.709, 9.097, 21.907], [1.787, 5.66, 18.316], [0.971, 0.351, 20.141], [6.222, 3.852, 20.141], [0.65, 9.101, 21.953], [7.206, 5.867, 15.866], [10.003, 0.35, 21.533], [1.091, 2.981, 15.842], [5.12, 8.61, 13.825], [2.088, 9.1, 20.427], [4.838, 1.646, 17.783], [8.708, 5.602, 21.908], [6.172, 7.41, 16.495], [1.389, 3.716, 17.635], [7.325, 5.046, 17.866], [8.374, 2.978, 15.808], [5.899, 4.152, 15.964], [7.219, 2.174, 18.381], [5.279, 7.668, 18.176], [8.686, 3.45, 17.685], [8.751, 7.345, 19.949], [3.457, 9.098, 21.899], [8.751, 0.346, 19.95], [0.649, 2.101, 21.954], [10.196, 0.131, 18.271], [0.956, 6.834, 15.607], [2.731, 2.646, 14.867], [6.223, 0.353, 20.141], [3.498, 3.847, 19.943], [0.97, 3.85, 20.138], [4.751, 7.35, 21.528], [10.121, 4.832, 17.434], [7.339, 9.101, 20.434], [2.086, 2.101, 20.426], [10.221, 2.169, 18.12], [5.897, 2.1, 21.954], [8.529, 0.252, 17.126], [9.484, 2.6, 13.405], [1.684, 9.672, 18.204], [4.75, 0.349, 21.527], [10.003, 3.85, 21.532], [4.857, 10.427, 14.548], [2.185, 1.988, 18.399], [0.972, 7.35, 20.14], [6.224, 7.352, 20.143], [5.004, 3.873, 17.831], [4.751, 3.85, 21.527], [5.898, 5.6, 21.955], [8.889, 6.89, 16.356], [8.381, 8.924, 16.106], [4.755, 5.755, 18.229], [7.338, 2.101, 20.433], [3.456, 2.098, 21.897], [3.458, 5.602, 21.898], [0.651, 5.599, 21.953], [10.003, 7.349, 21.532], [6.484, 10.25, 15.718], [0.252, 6.805, 17.364], [3.5, 7.346, 19.942], [3.332, 3.736, 16.746], [4.54, 9.456, 17.597], [8.748, 3.849, 19.95], [7.338, 5.601, 20.435], [5.897, 9.102, 21.954], [6.454, 0.385, 17.651], [2.954, 0.539, 15.495], [9.892, 8.723, 17.635], [1.317, 7.216, 11.247], [9.744, 9.312, 14.778], [0.271, 3.365, 12.859], [4.235, 5.552, 13.652], [0.247, 0.37, 13.185], [4.878, 1.966, 15.002], [10.044, 6.952, 13.85], [3.101, 6.202, 12.913]]}, "structure_after_r2SCAN": {"cell_angstrom": [10.5, 10.5, 27.0], "elements": "O O O Si O O Si O O Si Si Si O O Si Si O Si O Si O Si Si Si O O Si O Si O O O Si Si O O Si O O Si O O Si O O O O O O O O O O Si O Si Si O O Si O O O O O O O O Si O O O O Hf Hf O O O O O O O O Hf Hf O O Hf O O O Hf O O O O Hf Hf O O O O Hf O Hf O O O Hf O Hf Hf O O O O O Hf Hf Hf O O O Hf Hf O O Hf O Hf O O O Hf O Hf O O O O Hf O Hf O O O O Be Be La O La O", "tags": "011011110011110001000010000011011101011110111101000011001110011110001010212112212221211212111111112222111222212212111221122122111222221121122211111111111", "positions_angstrom": [[9.99, 1.163, 5.242], [6.828, 0.916, 10.78], [5.251, 9.411, 10.625], [6.334, 0.602, 7.032], [10.394, 8.397, 9.2], [0.258, 5.306, 9.364], [9.916, 4.383, 10.452], [2.065, 0.019, 11.805], [8.33, 4.993, 7.734], [7.31, 4.896, 8.998], [0.01, 1.662, 9.137], [4.251, 8.529, 9.706], [10.15, 9.029, 11.924], [10.468, 2.867, 10.212], [10.016, 8.405, 7.622], [2.273, 7.023, 6.852], [2.165, 5.665, 5.954], [7.627, 7.441, 10.604], [5.89, 4.426, 8.318], [10.462, 2.546, 6.031], [2.137, 4.033, 8.023], [7.879, 7.685, 5.808], [5.52, 3.263, 14.385], [8.198, 4.75, 6.118], [9.816, 9.944, 7.122], [5.176, 10.099, 6.48], [4.969, 8.501, 6.702], [7.59, 0.715, 6.013], [8.356, 3.382, 14.068], [7.015, 6.421, 9.517], [8.616, 7.689, 7.246], [4.173, 3.962, 13.758], [2.736, 6.447, 11.367], [10.427, 7.972, 10.752], [2.608, 6.528, 8.377], [8.281, 4.257, 10.151], [9.007, 10.452, 5.797], [5.639, 6.045, 13.936], [6.833, 3.104, 13.48], [7.778, 0.047, 9.776], [8.462, 5.017, 14.172], [3.49, 7.952, 6.257], [6.166, 7.498, 13.381], [7.887, 8.98, 10.174], [9.24, 0.724, 9.596], [5.081, 0.635, 12.678], [8.546, 9.016, 5.045], [10.375, 4.667, 11.986], [6.987, 0.029, 8.397], [0.841, 7.789, 6.901], [8.214, 6.169, 5.275], [1.482, 3.083, 5.67], [3.922, 7.256, 10.63], [5.281, 0.459, 11.098], [6.249, 7.796, 5.964], [5.566, 3.624, 6.919], [1.877, 5.216, 9.08], [6.642, 7.356, 11.86], [1.424, 0.946, 9.374], [2.477, 4.132, 6.438], [10.492, 2.224, 7.614], [9.148, 6.918, 10.997], [4.002, 1.144, 10.34], [2.914, 9.411, 9.481], [7.547, 7.701, 14.228], [5.664, 2.043, 7.232], [4.088, 3.887, 6.291], [4.992, 8.235, 8.291], [2.571, 0.291, 10.31], [6.736, 4.058, 5.871], [2.592, 5.054, 10.513], [9.41, 3.754, 5.688], [3.363, 0.33, 19.719], [3.04, 0.392, 17.399], [1.95, 5.587, 20.204], [1.568, 2.588, 13.093], [6.815, 9.024, 18.181], [8.571, 2.089, 21.684], [8.573, 9.084, 21.685], [1.712, 5.672, 18.12], [0.835, 0.338, 19.919], [6.086, 3.839, 19.919], [0.514, 9.088, 21.731], [7.132, 5.838, 15.671], [9.867, 0.337, 21.311], [1.029, 3.145, 15.594], [5.02, 8.578, 13.664], [1.952, 9.087, 20.204], [4.714, 1.606, 17.612], [8.572, 5.589, 21.686], [6.114, 7.39, 16.317], [1.347, 3.746, 17.416], [7.226, 5.013, 17.665], [8.344, 2.91, 15.615], [5.883, 4.091, 15.76], [7.066, 2.211, 18.151], [5.147, 7.644, 17.943], [8.625, 3.433, 17.479], [8.615, 7.332, 19.727], [3.321, 9.085, 21.677], [8.615, 0.333, 19.728], [0.513, 2.088, 21.732], [10.073, 0.124, 18.06], [0.914, 6.882, 15.506], [2.702, 2.676, 14.695], [6.087, 0.34, 19.919], [3.362, 3.834, 19.721], [0.834, 3.837, 19.916], [4.615, 7.337, 21.306], [10.034, 4.833, 17.275], [7.203, 9.088, 20.212], [1.95, 2.088, 20.204], [10.129, 2.156, 17.912], [5.761, 2.088, 21.732], [8.402, 0.252, 16.95], [9.477, 2.576, 13.232], [1.573, 9.636, 18.003], [4.614, 0.336, 21.304], [9.867, 3.837, 21.31], [4.723, 10.372, 14.41], [2.061, 1.975, 18.172], [0.836, 7.337, 19.918], [6.088, 7.339, 19.921], [5.019, 3.836, 17.645], [4.615, 3.837, 21.305], [5.762, 5.587, 21.733], [8.825, 6.868, 16.153], [8.261, 8.898, 15.942], [4.701, 5.714, 18.039], [7.202, 2.088, 20.211], [3.32, 2.086, 21.675], [3.322, 5.589, 21.676], [0.515, 5.586, 21.731], [9.867, 7.336, 21.31], [6.391, 10.203, 15.521], [0.144, 6.82, 17.224], [3.364, 7.333, 19.72], [3.308, 3.725, 16.574], [4.396, 9.422, 17.3], [8.612, 3.836, 19.728], [7.202, 5.588, 20.213], [5.761, 9.09, 21.732], [6.344, 0.381, 17.428], [2.797, 0.577, 15.299], [9.732, 8.706, 17.514], [1.286, 7.218, 11.246], [9.683, 9.316, 14.697], [0.267, 3.345, 12.721], [4.232, 5.496, 13.525], [0.278, 0.337, 13.156], [4.839, 1.911, 14.891], [9.998, 6.909, 13.74], [3.071, 6.19, 12.893]]}, "run_times": ["melt and quench of 2 cells with the learned potential PET-MAD, 64 runs (153 atoms): 1,815 to 4,744 s each on 4 vCPUs (AMD EPYC, Intel Xeon).", "r²SCAN relaxation, 127 runs (153 atoms): 96 to 649 s each on 16 vCPUs (AMD EPYC, Intel Xeon).", "HSE06 single point, 4 runs (153 atoms): 370 to 755 s each on 16 vCPUs (AMD EPYC, Intel Xeon)."]}